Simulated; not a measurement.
{"formula": "HgCdBr3", "space_group": "C2/m", "property": "effective masses", "method": {"name": "r²SCAN+rVV10 without spin–orbit coupling or phonons, as the bare bands' conductivity masses, averaged over each edge's carriers at 300 K", "program": "The DFT code and BoltzTraP2 26.3.1", "known_error": "In our tests against HSE06 with spin–orbit coupling, r²SCAN's mean masses were 8% off for the electrons of 12 semiconductors and 13% off for the holes of nine, which were mostly too light."}, "notes": ["A carrier's mass is the harmonic mean over directions.", "The distance to the next band is the least at one k-point, among the states within 0.1 eV of the edge.", "Spin–orbit coupling on its heavy atoms can change the masses markedly.", "Coordinates of k are in the reciprocal axes of the conventional cell.", "The remaining notes are on the crystal's structure and ground state.", "The gap of a halide in r²SCAN+rVV10 is typically 25 to 35% too narrow, by our tests."], "structure": {"cell": {"a": 12.283, "b": 5.664, "c": 8.435, "beta": 96.27}, "sites": [["Hg", "4i", 0.0949, 0, 0.4482], ["Cd", "4i", 0.3568, 0, 0.0616], ["Br", "4i", 0.1474, 0, 0.9252], ["Br", "4i", 0.2915, 0, 0.3704], ["Br", "4i", 0.4409, 0, 0.7762]], "relaxed_in": "r²SCAN+rVV10", "starting_structure": "a calculated one from the Alexandria database"}, "values": {"electron_mass_mₑ": 1.8, "electron_masses_by_direction_mₑ": {"at 17° from a": 1.2, "along b": 1.3, "at 17° from the normal to the ab plane": 14}, "electron_density_of_states_mass_mₑ": 3.4, "effective_density_of_conduction_states_at_300_K_per_cm3": 1.6e+20, "conduction_bottom_at": "zone-boundary point k = (1, 0, −0.5)", "distance_to_the_next_conduction_band_eV": 0.78, "hole_mass_mₑ": 1.6, "hole_masses_by_direction_mₑ": {"at 11° from the normal to the ab plane": 0.84, "at 11° from a": 2.6, "along b": 3.1}, "hole_density_of_states_mass_mₑ": 2.6, "effective_density_of_valence_states_at_300_K_per_cm3": 1.1e+20, "valence_top_at": "zone-boundary point k = (1, 0, −0.5)", "distance_to_the_next_valence_band_eV": 0.09}, "ground_state": {"method": "r²SCAN+rVV10", "program": "dft", "energy_above_hull_meV_per_atom": 30, "magnetic_order": "none"}, "run_times": {"this_property": ["r²SCAN+rVV10 single point with band energies, 5 runs (10 atoms, 36 k-points): from 6 s (bands at 259 k-points) to 16 s (bands at 289 k-points) on 16 vCPUs, summing to 46 s.", "BoltzTraP2, band interpolation and Boltzmann transport (10 atoms, 6 bands, 570 irreducible k-points): 7 s on 4 vCPUs (AMD EPYC).", "Together these used 13 vCPU-minutes."]}}